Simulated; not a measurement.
{"formula": "Mn2O3", "space_group": "R-3", "property": "magnetic ground state among collinear orders", "method": {"name": "r²SCAN+U (U = 1.7 eV on Mn)", "program": "dft", "known_error": "On oxides and halides with a U in our tests, it told rightly whether a magnet has a net moment or is an antiferromagnet in 158 of 184, missed measured ordered moments by 0.3 μB on average, and gave an order to 10 of 11 that really have none. Its competing phases and elements may have used any of our builds. Put on one zero, their energies agreed within 0.13 meV per atom in nine of ten, but about one magnetic run in fifty ended in another state."}, "notes": ["The moments are spins alone, and a site's is that within a sphere whose radius is about 0.4 of its atom's shortest bond.", "A label such as Mn1 counts that element's sites, in the structure's order.", "A real form can lie above another if it is made at high pressure or temperature. DFT can also misrank two forms, as r²SCAN puts rutile above anatase, and hcp Co above bcc.", "In our tests on oxides of divalent Mn or Ni, the gap in r²SCAN with a U was mostly too narrow, by up to 1.8 eV."], "caution": "Some of these results are doubtful; see the notes after them.", "values": {"magnetic_order": "ferrimagnetic", "kind_of_order_is_decided_in_this_method": true, "net_moment_μB_per_formula_unit": 7.37, "magnetisation_T": 1.72, "site_moments_μB": {"Mn1": -4.36, "Mn2": 4.46, "Mn3": 2.84, "Mn4": 4.49, "Mn5": 2.93, "Mn6": 3.41, "Mn7": 3.38, "Mn8": 3.4, "Mn9": 3.34, "Mn10": 3.37, "O4": -0.05}, "list_of_orders": [{"order": "the ground state's order (spins opposed in all of the Mn1–Mn3 pairs at 2.91 Å, none of the Mn4–Mn9 pairs at 2.98 Å, none of the Mn2–Mn5 pairs at 2.98 Å, none of the Mn3–Mn8 pairs at 3.06 Å, none of the Mn7–Mn9 pairs at 3.11 Å, none of the Mn10–Mn5 pairs at 3.72 Å and none of the Mn5–Mn9 pairs at 3.74 Å)", "energy_meV_per_magnetic_atom": -2.7}, {"order": "spins opposed in none of the Mn1–Mn3 pairs at 2.91 Å, none of the Mn4–Mn9 pairs at 2.98 Å, all of the Mn2–Mn5 pairs at 2.98 Å, none of the Mn3–Mn8 pairs at 3.06 Å, none of the Mn7–Mn9 pairs at 3.11 Å, none of the Mn10–Mn5 pairs at 3.72 Å and none of the Mn5–Mn9 pairs at 3.74 Å", "energy_meV_per_magnetic_atom": -1.7}, {"order": "parallel spins", "energy_meV_per_magnetic_atom": 0}, {"order": "spins opposed in none of the Mn1–Mn3 pairs at 2.91 Å, none of the Mn4–Mn9 pairs at 2.98 Å, none of the Mn2–Mn5 pairs at 2.98 Å, all of the Mn3–Mn8 pairs at 3.06 Å, none of the Mn7–Mn9 pairs at 3.11 Å, all of the Mn10–Mn5 pairs at 3.72 Å and all of the Mn5–Mn9 pairs at 3.74 Å", "energy_meV_per_magnetic_atom": 11.8}]}, "structure": {"cell": {"a": 10.358, "c": 25.872}, "sites": [["Mn", "3a", 0, 0, 0], ["Mn", "3b", 0, 0, 0.5], ["Mn", "6c", 0, 0, 0.1125], ["Mn", "6c", 0, 0, 0.2659], ["Mn", "6c", 0, 0, 0.3847], ["Mn", "9d", 0.5, 0, 0.5], ["Mn", "9e", 0.5, 0, 0], ["Mn", "18f", 0.0013, 0.4986, 0.7516], ["Mn", "18f", 0.0108, 0.5044, 0.3735], ["Mn", "18f", 0.0186, 0.5063, 0.8727], ["O", "18f", 0.0087, 0.1512, 0.4302], ["O", "18f", 0.0124, 0.1546, 0.6601], ["O", "18f", 0.0125, 0.1648, 0.1487], ["O", "18f", 0.0084, 0.1519, 0.9336], ["O", "18f", 0.0372, 0.4054, 0.6938], ["O", "18f", 0.0369, 0.2942, 0.5241], ["O", "18f", 0.0413, 0.228, 0.7746], ["O", "18f", 0.044, 0.252, 0.2734]], "relaxed_in": "r²SCAN+U (U = 1.7 eV on Mn)", "starting_structure": "a measured one from the Crystallography Open Database"}, "ground_state": {"method": "r²SCAN+U", "program": "dft", "energy_above_hull_meV_per_atom": 64}, "notes_on_the_results": {"notes": ["By their coarse meshes of k-points, the list's energies can be several meV off.", "The crystal lies 64 meV per atom above another structure of this formula, a measured one (COD 9007520) in space group Pbca.", "Spins are opposed in all of the Mn1–Mn3 pairs at 2.91 Å and in none of the Mn4–Mn9 pairs at 2.98 Å. The pairs that O bridges at over 140° are Mn–O–Mn at 3.74 Å (141°), all parallel.", "This is the lowest state found from 91 collinear starts. The list's distances and energies, per Mn, are from rougher runs with fewer k-points, on the structure relaxed from parallel spins. With the full k-points, and relaxed only where that promised a gain, this state lies 2.7 meV per Mn below parallel spins. Relaxing this order promised next to no gain, so its structure is the one to which the parallel start relaxed. The list leaves out further states, from +2.4 up.", "The electrons with a U may settle in several states, and this is the lowest that a search found in this cell."]}}